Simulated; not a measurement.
{"molecule": "Zr(OtBu)2", "what": "How bis(tert-butoxo)zirconium ionises, takes up an electron and breaks into ions, in the gas", "formula": "C8H18O2Zr", "ligands": {"OtBu": "tert-butoxo"}, "about": "Each species is calculated as one molecule in vacuum, in its lowest form found. Molecules are chosen to fill series, and some have never been made.", "series": ["The ions of M(OtBu)2, in the gas", "The ions of ZrX2, in the gas", "The ions of Zr(OtBu)ₙ, in the gas", "Ions by the loss of OtBu from M(OtBu)2, in the gas", "Ions by the loss of X from ZrX2, in the gas", "Ions by the loss of OtBu from Zr(OtBu)ₙ, in the gas"], "method": {"program": "PySCF 2.15.1, with density fitting. Our own code converges most of its orbitals, by direct minimisation, moves the atoms, and does some of its sums in a faster order.", "structures": "Relaxed in ωB97X-D3(BJ) and def2-TZVP (def2-SVP on C and H past 12 atoms), with core potentials beyond Kr, and with diffuse s and p functions for an anion. Differences of its forces gave the harmonic vibrations. Hirshfeld's charges and spins rest on spherical, spin-restricted Hartree–Fock atoms in their ground configurations, with fractional fillings.", "search": "A neutral's shapes, conformers and spins were searched with the learned potential OrbMol-v2, and then with DFT. Each ion was relaxed in its likely spins, first in def2-SVP, from the neutral's structure, from forms that the potential proposed and, with up to 8 atoms, from stretched and bent ones. It's the lowest form that any start reached, even if its bonds changed. Other isomers weren't searched for, and may lie lower.", "energies": "Differences of single points on those structures, with all electrons and scalar relativity (X2C), in x2c-TZVPPall with diffuse s, p and d functions (on H, x2c-TZVPall with a diffuse s). Each electronic state is the lowest found in ωB97X-D3(BJ), and the other methods start from it. Open shells are unrestricted, and so is a singlet where that was found to lower it. The main method is ωB97M-V, whose VV10 term is added after convergence, and B2GP-PLYP is a double hybrid. Each species has the spin that is lowest in ωB97M-V, unless all three other functionals put another lower. PBE0, and r²SCAN more so, tend to spread a hole or an extra electron too widely, which makes such ions too stable. An anion counts only if it holds its electron, in ωB97M-V and at its own structure, since the energy of one that doesn't depends on the basis.", "shared_terms": "Every method's value includes the same spin–orbit shift, from two-component X2C with Boettger's screening, in a split-valence basis, with 30% exact and 70% non-collinear Slater exchange, whose spin part is scaled where a transition metal's spin would otherwise change. In tests that scaling itself lowered a state by up to 0.14 eV (2% of an ionisation energy), and which states had it isn't recorded. The shift can also miss much of a degenerate level's lowering, which matters most in small radicals of heavy metals. Adiabatic values and thresholds are for 0 K, with the same unscaled zero-point energies. Vertical ones have none. An affinity is positive where the anion lies below the neutral.", "neutrals_whose_search_was_refined_in_PBE0-D3(BJ)_in_dft": ["OtBu"]}, "checks_against_measurements": ["On 24 measured vertical ionisation energies of transition metals' compounds (d⁰ and d¹⁰ halides and oxides, metallocenes and two carbonyls), ωB97M-V is off by a mean of 0.22 eV (2.3%), which passes the limit of 5% that was set beforehand, as do its trends. It had no case like this one, so this counts as unchecked.", "On 23 measured adiabatic ionisation energies of transition metals' compounds (small oxides, carbonyls, Cp compounds and three monofluorides), ωB97M-V is off by a mean of 0.22 eV (2.9%), which passes the limit of 5% that was set beforehand, as do its trends. It had no case like this one, so this counts as unchecked.", "On 36 measured adiabatic electron affinities of transition metals' compounds (mostly oxides and carbonyls, with only two halides), ωB97M-V is off by a mean of 0.20 eV (9.8%), which passes the limit of 12% that was set beforehand, as do its trends. It had no case like this one, so this counts as unchecked.", "On 14 measured vertical detachment energies (two thirds of them of metal halides' closed-shell anions), ωB97M-V is off by a mean of 0.13 eV (2.7%), but that is too few to judge. It gave no value for 1 more. Its mean signed error is -2.0%, and its largest is 0.22 eV. Its differences between related molecules are 17% off, and 5 of the 5 that are clearly not zero have the right sign. The other methods' mean errors are PBE0-D3(BJ) 11.1% on 14, r²SCAN-D4 15.0% on 14, B2GP-PLYP-D3(BJ) 5.4% on 14, CCSD(T) 1.2% on 14.", "On 16 measured thresholds of dissociative ionisation (of halomethanes, three hydrides and three carbonyls), ωB97M-V is off by a mean of 0.25 eV (2.1%), which passes the limit of 3% that was set beforehand, as do its trends. It had no case like this one, so this counts as unchecked.", "Vertical affinities and the other thresholds have no check of their own."], "check_of_the_search": "120 of these molecules, of up to 25 atoms, were drawn at random and calculated again from other starts, with twice the search. Of 63 main-group ones, 59 kept their ionisation energies and adiabatic affinity within 0.05 eV (about 0.5% of an ionisation energy), and in 1 a value changed by over 0.2 eV or only one search found the ion. Of 57 with a transition metal, 54 kept their ionisation energies and adiabatic affinity within 0.05 eV (about 0.5% of an ionisation energy), and in none a value changed by over 0.2 eV or only one search found the ion.", "check_in_a_second_code": "Psi4 1.11 repeated ωB97M-V's single points for 56 small molecules drawn at random, from its own first guess and with no search for the electronic state. Of 99 adiabatic ionisation energies and affinities, 88 agree within 0.02 eV (about 0.2% of an ionisation energy, or 1% of an affinity), and 9 differ by over 0.1 eV. In 8 of those Psi4's total energies are the higher, as they would be if it stopped in a higher state. The median difference is 0.3 meV. ", "doubts": ["Some of these results are doubtful; see the notes after them."], "ionisation": {"vertical_ionisation_energy": {"eV": {"ωB97M-V": 5.72, "PBE0-D3(BJ)": 5.6, "r²SCAN-D4": 5.56, "B2GP-PLYP-D3(BJ)": 5.59}, "agreement": "They agree on its sign, and span 0.16 eV (3% of ωB97M-V's).", "of_which_eV": {"spin–orbit": 0.02}}, "adiabatic_ionisation_energy": {"eV": {"ωB97M-V": 5.53, "PBE0-D3(BJ)": 5.4, "r²SCAN-D4": 5.37, "B2GP-PLYP-D3(BJ)": 5.37}, "agreement": "They agree on its sign, and span 0.16 eV (3% of ωB97M-V's).", "of_which_eV": {"zero-point": 0.02, "spin–orbit": 0.02}}, "the_ion's_relaxation_from_the_neutral's_structure_in_ωB97M-V_eV": -0.21, "the_orbital_that_is_emptied_in_ωB97M-V": {"percent_on": {"Zr 5s": 56, "Zr 4d": 37, "beyond the free atoms' filled and partly filled shells": 5}, "rms_radius_Å": 1.9, "note": "One of the two states is a broken-symmetry singlet, which can make this orbital too local.", "without_that_electron_it_is_a": "doublet"}}, "attachment": {"vertical_electron_affinity": {"eV": {"ωB97M-V": 0.24, "PBE0-D3(BJ)": 0.26, "r²SCAN-D4": 0.28, "B2GP-PLYP-D3(BJ)": 0.18}, "agreement": "They agree on its sign, and span 0.10 eV (42% of ωB97M-V's).", "of_which_eV": {"spin–orbit": -0.02}}, "adiabatic_electron_affinity": {"eV": {"ωB97M-V": 0.68, "PBE0-D3(BJ)": 0.57, "r²SCAN-D4": 0.54, "B2GP-PLYP-D3(BJ)": 0.67}, "agreement": "They agree on its sign, and span 0.14 eV (21% of ωB97M-V's).", "of_which_eV": {"zero-point": 0.05, "spin–orbit": -0.02}}, "anion's_vertical_detachment_energy": {"eV": {"ωB97M-V": 0.87, "PBE0-D3(BJ)": 0.63, "r²SCAN-D4": 0.57, "B2GP-PLYP-D3(BJ)": 0.75}, "agreement": "They agree on its sign, and span 0.30 eV (34% of ωB97M-V's).", "of_which_eV": {"spin–orbit": 0.0}}, "the_ion's_relaxation_from_the_neutral's_structure_in_ωB97M-V_eV": -0.39, "the_extra_electron's_orbital_in_the_relaxed_anion_in_ωB97M-V": {"percent_on": {"Zr 5s": 67, "Zr 4d": 26, "beyond the free atoms' filled and partly filled shells": 5}, "rms_radius_Å": 2.6, "without_that_electron_it_is_a": "triplet"}}, "breaking": {"a_threshold_is": "The least energy that an electron has to bring, for two parts at rest in their lowest forms. An ion can appear later than that, since no barrier or rate of breaking is calculated, and attachment happens only at the molecule's resonances, which aren't calculated either. A negative threshold means that the step gives out energy. To break a bond into neutrals or an ion pair, an electron usually has to excite the molecule first, which can take several eV more than the energy given. Only the breaks that are listed were calculated, and another, such as one within a ligand or the loss of H2 or HX, may need less.", "breaks": [{"parts": [{"species": "Zr(OtBu)", "name": "(tert-butoxo)zirconium", "spins": {"Zr(OtBu)": "doublet", "Zr(OtBu)⁺": "triplet", "Zr(OtBu)⁻": "triplet"}, "in_ωB97M-V_eV": {"adiabatic ionisation energy": 5.86, "adiabatic electron affinity": 0.34}}, {"species": "OtBu", "name": "tert-butoxyl radical", "spins": {"OtBu": "doublet", "OtBu⁺": "singlet", "OtBu⁻": "singlet"}, "in_ωB97M-V_eV": {"adiabatic ionisation energy, to OtBu⁺ (rearranged)": 5.83, "adiabatic electron affinity": 1.78}, "notes": ["OtBu⁺ has 1 stretched or broken C–C bond (2.40 Å) and 1 new C–O contact at a bonding distance (1.47 Å).", "In the search's def2-SVP, the lowest form with the neutral's bonds is a triplet 3.6 eV higher, which may not be a minimum."]}], "thresholds": [{"bond dissociation energy at 0 K": "Zr(OtBu)2 → Zr(OtBu) + OtBu", "eV": {"ωB97M-V": 5.01, "PBE0-D3(BJ)": 5.03, "r²SCAN-D4": 5.0, "B2GP-PLYP-D3(BJ)": 5.14}, "agreement": "They agree on its sign, and span 0.14 eV (3% of ωB97M-V's).", "of_which_eV": {"zero-point": -0.08, "spin–orbit": -0.01}}, {"dissociative ionisation": "e⁻ + Zr(OtBu)2 → Zr(OtBu)⁺ + OtBu + 2 e⁻", "eV": {"ωB97M-V": 10.86, "PBE0-D3(BJ)": 10.61, "r²SCAN-D4": 10.56, "B2GP-PLYP-D3(BJ)": 10.86}, "agreement": "They agree on its sign, and span 0.30 eV (3% of ωB97M-V's).", "of_which_eV": {"zero-point": -0.08, "spin–orbit": 0.02}, "dissociation_energy_of_Zr(OtBu)2⁺_into_these_in_ωB97M-V_eV": 5.33}, {"dissociative ionisation": "e⁻ + Zr(OtBu)2 → Zr(OtBu) + OtBu⁺ (rearranged) + 2 e⁻", "eV": {"ωB97M-V": 10.83, "PBE0-D3(BJ)": 10.93, "r²SCAN-D4": 10.93, "B2GP-PLYP-D3(BJ)": 10.96}, "agreement": "They agree on its sign, and span 0.13 eV (1% of ωB97M-V's).", "of_which_eV": {"zero-point": -0.03, "spin–orbit": -0.01}, "dissociation_energy_of_Zr(OtBu)2⁺_into_these_in_ωB97M-V_eV": 5.3}, {"dissociative attachment": "e⁻ + Zr(OtBu)2 → Zr(OtBu)⁻ + OtBu", "eV": {"ωB97M-V": 4.67, "PBE0-D3(BJ)": 4.51, "r²SCAN-D4": 4.49, "B2GP-PLYP-D3(BJ)": 4.93}, "agreement": "They agree on its sign, and span 0.44 eV (9% of ωB97M-V's).", "of_which_eV": {"zero-point": -0.11, "spin–orbit": 0.02}, "dissociation_energy_of_Zr(OtBu)2⁻_into_these_in_ωB97M-V_eV": 5.34}, {"dissociative attachment": "e⁻ + Zr(OtBu)2 → Zr(OtBu) + OtBu⁻", "eV": {"ωB97M-V": 3.23, "PBE0-D3(BJ)": 3.37, "r²SCAN-D4": 3.29, "B2GP-PLYP-D3(BJ)": 3.32}, "agreement": "They agree on its sign, and span 0.14 eV (4% of ωB97M-V's).", "of_which_eV": {"zero-point": -0.13, "spin–orbit": -0.01}, "dissociation_energy_of_Zr(OtBu)2⁻_into_these_in_ωB97M-V_eV": 3.91}, {"ion pair": "e⁻ + Zr(OtBu)2 → Zr(OtBu)⁺ + OtBu⁻ + e⁻", "eV": {"ωB97M-V": 9.09, "PBE0-D3(BJ)": 8.95, "r²SCAN-D4": 8.85, "B2GP-PLYP-D3(BJ)": 9.03}, "agreement": "They agree on its sign, and span 0.24 eV (3% of ωB97M-V's).", "of_which_eV": {"zero-point": -0.13, "spin–orbit": 0.02}}]}], "notes": ["In ωB97M-V the lowest dissociative ionisation here is e⁻ + Zr(OtBu)2 → Zr(OtBu) + OtBu⁺ (rearranged) + 2 e⁻, at 10.83 eV. Another is lower in PBE0-D3(BJ), r²SCAN-D4 and B2GP-PLYP-D3(BJ).", "Of the thresholds given, the lowest whose ion keeps its own bonds is e⁻ + Zr(OtBu)2 → Zr(OtBu)⁺ + OtBu + 2 e⁻, at 10.86 eV.", "In ωB97M-V the lowest dissociative attachment here is e⁻ + Zr(OtBu)2 → Zr(OtBu) + OtBu⁻, at 3.23 eV. It's the lowest in the other methods too."]}, "structures": [{"species": "Zr(OtBu)2", "spin": "singlet", "⟨S²⟩_in_ωB97M-V": 0.44, "spins_relaxed": ["singlet", "triplet"], "electronic_energies_of_other_low_spins_over_this_one_eV": {"triplet": {"ωB97M-V": 0.15, "PBE0-D3(BJ)": 0.01, "r²SCAN-D4": -0.01, "B2GP-PLYP-D3(BJ)": 0.05}}, "starts_relaxed": {"by the learned potential": 66, "by DFT": 6}, "in_ωB97X-D3(BJ)": {"parts": [{"part": "Zr", "count": 1, "Hirshfeld_charge_e": 0.33, "Hirshfeld_spin": 0.0}, {"part": "OtBu", "count": 2, "distances_Å": {"Zr–O": 1.897}, "Hirshfeld_charge_e": -0.17, "Hirshfeld_spin": 0.0}], "angles_degrees": {"O–Zr–O": [124]}, "zero_point_energy_eV": 6.865, "atoms_Å": "Zr 0.000 0.000 0.000; C -0.587 4.168 -0.411; C 0.101 3.045 -1.189; C 1.601 3.311 -1.325; C -0.547 2.852 -2.561; O -0.067 1.842 -0.449; H -1.658 3.944 -0.288; H -0.137 4.270 0.588; H -0.488 5.129 -0.940; H 2.063 3.400 -0.330; H 1.786 4.242 -1.883; H 2.088 2.481 -1.861; H -0.455 3.765 -3.171; H -1.616 2.613 -2.447; H -0.060 2.024 -3.100; C 0.617 -3.155 -2.649; C 1.406 -1.907 -2.247; C 1.404 -0.872 -3.375; C 2.835 -2.268 -1.838; O 0.761 -1.333 -1.116; H 1.078 -3.645 -3.521; H -0.419 -2.884 -2.904; H 0.592 -3.873 -1.815; H 0.370 -0.591 -3.631; H 1.891 -1.271 -4.278; H 1.945 0.034 -3.060; H 3.378 -1.366 -1.517; H 3.380 -2.726 -2.679; H 2.821 -2.981 -1.000"}}, {"species": "Zr(OtBu)2⁺", "spin": "doublet", "⟨S²⟩_in_ωB97M-V": 0.75, "starts_relaxed": {"by the learned potential": 28, "by DFT": 3}, "in_ωB97X-D3(BJ)": {"parts": [{"part": "Zr", "count": 1, "Hirshfeld_charge_e": 0.99, "Hirshfeld_spin": 0.97}, {"part": "OtBu", "count": 2, "distances_Å": {"Zr–O": 1.841}, "Hirshfeld_charge_e": 0.0, "Hirshfeld_spin": 0.01}], "angles_degrees": {"O–Zr–O": [111]}, "zero_point_energy_eV": 6.888, "atoms_Å": "Zr 0.000 0.000 0.000; C 1.995 2.857 -1.647; C 1.353 2.963 -0.268; C 0.378 4.132 -0.181; C 2.393 3.001 0.847; O 0.568 1.749 -0.070; H 2.665 1.985 -1.699; H 1.226 2.765 -2.429; H 2.591 3.757 -1.855; H -0.392 4.058 -0.963; H 0.919 5.080 -0.320; H -0.112 4.159 0.804; H 3.017 3.902 0.747; H 3.052 2.121 0.797; H 1.907 3.028 1.834; C 2.520 -3.198 -0.817; C 2.561 -1.702 -1.107; C 2.588 -1.408 -2.603; C 3.699 -1.008 -0.366; O 1.315 -1.144 -0.591; H 3.438 -3.676 -1.190; H 1.661 -3.669 -1.318; H 2.451 -3.385 0.265; H 1.730 -1.877 -3.108; H 3.510 -1.811 -3.048; H 2.562 -0.324 -2.789; H 3.689 0.075 -0.561; H 4.667 -1.406 -0.706; H 3.620 -1.178 0.719"}}, {"species": "Zr(OtBu)2⁻", "spin": "doublet", "⟨S²⟩_in_ωB97M-V": 0.76, "spins_relaxed": ["doublet", "quartet"], "starts_relaxed": {"by the learned potential": 56, "by DFT": 5}, "in_ωB97X-D3(BJ)": {"parts": [{"part": "Zr", "count": 1, "Hirshfeld_charge_e": -0.14, "Hirshfeld_spin": 1.0}, {"part": "OtBu", "count": 2, "distances_Å": {"Zr–O": 1.98}, "Hirshfeld_charge_e": -0.43, "Hirshfeld_spin": 0.0}], "angles_degrees": {"O–Zr–O": [178]}, "zero_point_energy_eV": 6.814, "atoms_Å": "Zr 0.000 0.000 0.000; C -1.753 -0.350 -3.741; C -2.153 0.523 -2.541; C -2.099 2.008 -2.931; C -3.570 0.154 -2.075; O -1.260 0.295 -1.499; H -0.726 -0.100 -4.054; H -1.766 -1.412 -3.447; H -2.435 -0.206 -4.597; H -1.075 2.273 -3.239; H -2.794 2.238 -3.759; H -2.361 2.629 -2.060; H -3.841 0.764 -1.198; H -4.318 0.317 -2.871; H -3.596 -0.905 -1.770; C 3.437 0.394 2.248; C 2.149 -0.380 2.570; C 2.468 -1.872 2.756; C 1.504 0.182 3.846; O 1.258 -0.237 1.511; H 4.179 0.310 3.061; H 3.199 1.458 2.088; H 3.880 0.005 1.317; H 3.175 -2.038 3.588; H 1.538 -2.427 2.961; H 2.904 -2.276 1.829; H 1.253 1.244 3.697; H 0.567 -0.359 4.057; H 2.176 0.090 4.718"}}], "notes_on_the_results": {"doubts": ["In ωB97M-V, Zr(OtBu)2 is a mixture of spins (⟨S²⟩ is 0.44, against 0.00 for a pure singlet), and no energy is corrected for that.", "In the reference determinant of B2GP-PLYP-D3(BJ), Zr(OtBu) is a mixture of spins (⟨S²⟩ is 0.94, against 0.75 for a pure doublet), which makes B2GP-PLYP-D3(BJ) less sure.", "In the reference determinant of B2GP-PLYP-D3(BJ), Zr(OtBu)⁻ is a mixture of spins (⟨S²⟩ is 2.30, against 2.00 for a pure triplet), which makes B2GP-PLYP-D3(BJ) less sure.", "In the reference determinant of B2GP-PLYP-D3(BJ), Zr(OtBu)2⁻ at the neutral's structure is a mixture of spins (⟨S²⟩ is 1.04, against 0.75 for a pure doublet), which makes B2GP-PLYP-D3(BJ) less sure."]}, "run_times": ["search over shapes, conformers and spins, with the learned potential OrbMol-v2, 2 runs (15 to 29 atoms): 50 to 186 s each on 4 vCPUs (AMD EPYC).", "ωB97X-D3(BJ) relaxations of a neutral species, with its vibrations, and its single points in four functionals and with spin–orbit coupling, and its ions at that structure, its Hartree–Fock orbitals and its dipole in small fields, in PySCF (29 atoms): 3,965 s on 16 vCPUs (AMD EPYC).", "search over the ions' shapes, conformers and spins, with the learned potential OrbMol-v2, 3 runs (14 to 29 atoms): 74 to 146 s each on 4 vCPUs (AMD EPYC).", "ωB97X-D3(BJ) relaxations of a cation, with its vibrations, and its single points in four functionals and with spin–orbit coupling, in PySCF (29 atoms): 3,090 s on 16 vCPUs (AMD EPYC).", "ωB97X-D3(BJ) relaxations of an anion, with its vibrations, and its single points in four functionals and with spin–orbit coupling, in PySCF (29 atoms): 3,241 s on 16 vCPUs (AMD EPYC).", "ωB97X-D3(BJ) relaxations of a neutral species, with its vibrations, and its single points in four functionals and with spin–orbit coupling, and its ions at that structure, its Hartree–Fock orbitals and its dipole in small fields, in PySCF (15 atoms): 1,990 s on 8 vCPUs (AMD EPYC).", "ωB97X-D3(BJ) relaxations of a cation, with its vibrations, and its single points in four functionals and with spin–orbit coupling, in PySCF (15 atoms): 940 s on 8 vCPUs (AMD EPYC).", "ωB97X-D3(BJ) relaxations of an anion, with its vibrations, and its single points in four functionals and with spin–orbit coupling, in PySCF (15 atoms): 1,270 s on 8 vCPUs (Intel Xeon).", "ωB97X-D3(BJ) relaxations of a neutral species, with its vibrations, and its single points in four functionals and with spin–orbit coupling, and its ions at that structure, its Hartree–Fock orbitals and its dipole in small fields, in PySCF (14 atoms): 989 s on 4 vCPUs (AMD EPYC).", "ωB97X-D3(BJ) relaxations of a cation, with its vibrations, and its single points in four functionals and with spin–orbit coupling, in PySCF (14 atoms): 421 s on 4 vCPUs (AMD EPYC).", "ωB97X-D3(BJ) relaxations of an anion, with its vibrations, and its single points in four functionals and with spin–orbit coupling, in PySCF (14 atoms): 438 s on 4 vCPUs (AMD EPYC).", "a repeat of two charges' ωB97M-V single points, for the orbital between them, in PySCF, 2 runs (29 atoms): 410 to 461 s each on 16 vCPUs (Intel Xeon)."]}